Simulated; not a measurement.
{"material": "HfS₂ on MgAl₂S₄", "family": "stacked monolayers of unlike semiconductors", "design": {"first": "MgAl2S4", "second": "HfS2"}, "what": "The band offsets of one monolayer on another. The barrier for an electron is the second sheet's conduction edge less the first's, and for a hole the first's valence edge less the second's. Where a sheet's two faces are of different elements, the one named last faces the other sheet. A polar sheet's free structure may be given either way up. No sheet's stability was tested. Structures are Cartesian, in Å.", "method": "Each free sheet is relaxed in r²SCAN+rVV10 within its structure type, after a rough relaxation in PBEsol. Its band edges against the vacuum are HSE06's, with r²SCAN's shift by spin–orbit coupling. A slightly strained common cell, relaxed in r²SCAN+rVV10, adds the dipole that joining makes. It stands for a twisted or incommensurate stack, on which the spacing and binding depend. The sheets' mixing of states and screening of each other are left out, as are excitons, and an alloy is one ordered cell. All is in VASP, without spin polarisation.", "check_against_measurements": {"summary": "No barrier for electrons was scored against a measurement in this family. Five between dichalcogenides of Mo, W or Pt were missed by 0.07 eV on average (Baranowski 2017, Li 2021, Catanzaro 2023, Zhao 2024, Zhang 2025). The one that was found for another sheet, from MoS₂ into BN, is converted from two measurements for holes that disagree (Xing 2020, Huberich 2026), and the calculation is 1.3 eV under their mean. The barrier for holes failed its check, mostly through doubtful measurements that it missed by up to 2.8 eV, as from WSe₂ into SnS₂ (Zribi 2019). It was 0.4 to 0.5 eV too small into BN from three dichalcogenides (Ulstrup 2019, Sushko 2020, Magorrian 2022), and 0.4 too large from MoSe₂ into PbI₂ (Xiao 2020). From WS₂ into GaS it is 0.97 eV, against 0.58 for stoichiometric GaS and 0.92 for a sulphur-poor film (Lu 2021). The least change below is a guess from those misses. No binding energy was checked.", "properties": {"barrier for electrons": {"bar": "unchecked", "least_change_taken_as_resolved": "0.6 eV"}}, "failed": {"barrier for holes": "an error in a change of 1.12 eV, against a bar of 0.35 and 1.07 for predicting no change, mostly through three doubtful measurements among nine"}}, "first": {"name": "MgAl2S4", "formula": "MgAl2S4", "structure_type": "octahedra between two planes of tetrahedra", "edges_against_the_facing_vacuum_eV": {"r2SCAN": {"valence": -5.553, "conduction": -3.004}, "HSE06": {"valence": -5.929, "conduction": -2.881}, "HSE06_with_spin_orbit_shift": {"valence": -5.899, "conduction": -2.881}}, "edges_in_this_cell's_zone": ["Γ", "M"], "gap_eV": 3.018, "least_direct_gap_eV": 3.237, "vacuum_rise_from_far_to_facing_side_eV": -0.0, "before_relaxing": {"symbols": ["Mg", "S", "Al", "S", "Al", "S", "S"], "cell": [[3.715232, 0.0, 0.0], [-1.857616, 3.217485, 0.0], [0.0, 0.0, 23.038373]], "positions": [[0.0, 0.0, 11.519186], [-0.0, 2.14499, 10.138035], [-0.0, 2.14499, 7.967679], [1.857616, 1.072495, 12.900337], [1.857616, 1.072495, 15.070693], [0.0, 0.0, 7.0], [0.0, 0.0, 16.038372]]}, "relaxed": {"symbols": ["Mg", "S", "Al", "S", "Al", "S", "S"], "cell": [[3.6778, 0.0, 0.0], [-1.8389, 3.185068, 0.0], [0.0, 0.0, 22.991426]], "positions": [[0.0, 0.0, 11.495713], [-0.0, 2.123379, 10.111002], [-0.0, 2.123379, 7.956874], [1.8389, 1.061689, 12.880424], [1.8389, 1.061689, 15.034552], [0.0, 0.0, 7.0], [0.0, 0.0, 15.991426]]}}, "second": {"name": "HfS2", "formula": "HfS2", "structure_type": "octahedra, like CdI₂", "edges_against_the_facing_vacuum_eV": {"r2SCAN": {"valence": -6.692, "conduction": -5.065}, "HSE06": {"valence": -6.999, "conduction": -4.911}, "HSE06_with_spin_orbit_shift": {"valence": -6.925, "conduction": -4.918}}, "edges_in_this_cell's_zone": ["Γ", "M"], "gap_eV": 2.007, "least_direct_gap_eV": 2.883, "vacuum_rise_from_far_to_facing_side_eV": 0.0, "before_relaxing": {"symbols": ["S", "Hf", "S"], "cell": [[3.6465, 0.0, 0.0], [-1.82325, 3.157962, 0.0], [0.0, 0.0, 16.877623]], "positions": [[-0.0, 2.105308, 7.0], [0.0, 0.0, 8.438812], [1.82325, 1.052654, 9.877623]]}, "relaxed": {"symbols": ["S", "Hf", "S"], "cell": [[3.628752, 0.0, 0.0], [-1.814376, 3.142591, 0.0], [0.0, 0.0, 16.875097]], "positions": [[-0.0, 2.095061, 7.0], [-0.0, 0.0, 8.437548], [1.814376, 1.04753, 9.875097]]}}, "alignment": "type II, with electrons in HfS₂ and holes in MgAl₂S₄, 1.07 eV apart", "barriers_from_first_into_second_eV": {"electron": -1.95, "hole": 0.939}, "stack": {"principal_strains": [[-0.0066, -0.0066], [0.0068, 0.0068]], "spacing_A": 3.377, "rigid_binding_meV_per_A2": 12.97, "rise_of_second_sheet_by_the_dipole_eV": 0.087, "before_relaxing": {"symbols": ["Mg", "S", "Al", "S", "Al", "S", "S", "Mg", "S", "Al", "S", "Al", "S", "S", "Mg", "S", "Al", "S", "Al", "S", "S", "Mg", "S", "Al", "S", "Al", "S", "S", "Mg", "S", "Al", "S", "Al", "S", "S", "Mg", "S", "Al", "S", "Al", "S", "S", "Mg", "S", "Al", "S", "Al", "S", "S", "S", "Hf", "S", "S", "Hf", "S", "S", "Hf", "S", "S", "Hf", "S", "S", "Hf", "S", "S", "Hf", "S", "S", "Hf", "S"], "cell": [[9.665877, 0.0, 0.0], [4.832939, 8.370895, 0.0], [0.0, 0.0, 29.268523]], "positions": [[8.285038, 7.175053, 11.495713], [9.665878, 5.580596, 10.111002], [9.665878, 5.580596, 7.956874], [7.594618, 5.181983, 12.880424], [7.594618, 5.181983, 15.034552], [8.285038, 7.175053, 7.0], [8.285038, 7.175053, 15.991426], [11.737137, 5.979211, 11.495713], [3.4521, 4.384754, 10.111002], [3.4521, 4.384754, 7.956874], [11.046717, 3.986141, 12.880424], [11.046717, 3.986141, 15.034552], [11.737137, 5.979211, 7.0], [11.737137, 5.979211, 15.991426], [5.523359, 4.783368, 11.495713], [6.904199, 3.188912, 10.111002], [6.904199, 3.188912, 7.956874], [4.832939, 2.790299, 12.880424], [4.832939, 2.790299, 15.034552], [5.523359, 4.783368, 7.0], [5.523359, 4.783368, 15.991426], [8.975458, 3.587526, 11.495713], [10.356298, 1.99307, 10.111002], [10.356298, 1.99307, 7.956874], [8.285038, 1.594456, 12.880424], [8.285038, 1.594456, 15.034552], [8.975458, 3.587526, 7.0], [8.975458, 3.587526, 15.991426], [2.761679, 2.391684, 11.495713], [4.142519, 0.797228, 10.111002], [4.142519, 0.797228, 7.956874], [2.071259, 0.398614, 12.880424], [2.071259, 0.398614, 15.034552], [2.761679, 2.391684, 7.0], [2.761679, 2.391684, 15.991426], [6.213778, 1.195842, 11.495713], [12.427557, 7.972281, 10.111002], [12.427557, 7.972281, 7.956874], [10.356297, 7.573667, 12.880424], [10.356297, 7.573667, 15.034552], [6.213778, 1.195842, 7.0], [6.213778, 1.195842, 15.991426], [0.0, 0.0, 11.495713], [6.213779, 6.776438, 10.111002], [6.213779, 6.776438, 7.956874], [4.142519, 6.377825, 12.880424], [4.142519, 6.377825, 15.034552], [0.0, 0.0, 7.0], [0.0, 0.0, 15.991426], [12.047137, 5.351982, 22.268523], [11.356717, 7.345053, 20.830975], [9.975878, 5.750597, 19.393426], [8.595038, 4.15614, 22.268523], [7.904618, 6.149211, 20.830975], [6.523779, 4.554755, 19.393426], [1.69084, 1.764456, 22.268523], [10.666297, 3.757526, 20.830975], [9.285458, 2.163071, 19.393426], [5.142939, 2.960298, 22.268523], [4.452519, 4.953368, 20.830975], [3.071679, 3.358913, 19.393426], [7.904618, 0.568614, 22.268523], [7.214198, 2.561684, 20.830975], [5.833358, 0.967228, 19.393426], [9.285458, 7.743666, 22.268523], [3.762099, 1.365842, 20.830975], [7.214199, 8.142281, 19.393426], [5.833359, 6.547824, 22.268523], [0.31, 0.17, 20.830975], [13.427977, 6.946439, 19.393426]]}, "relaxed": {"symbols": ["Mg", "S", "Al", "S", "Al", "S", "S", "Mg", "S", "Al", "S", "Al", "S", "S", "Mg", "S", "Al", "S", "Al", "S", "S", "Mg", "S", "Al", "S", "Al", "S", "S", "Mg", "S", "Al", "S", "Al", "S", "S", "Mg", "S", "Al", "S", "Al", "S", "S", "Mg", "S", "Al", "S", "Al", "S", "S", "S", "Hf", "S", "S", "Hf", "S", "S", "Hf", "S", "S", "Hf", "S", "S", "Hf", "S", "S", "Hf", "S", "S", "Hf", "S"], "cell": [[9.665877, 0.0, 0.0], [4.832939, 8.370895, 0.0], [0.0, 0.0, 29.240077]], "positions": [[8.293057, 7.176915, 11.510036], [9.665869, 5.580343, 10.11942], [9.666145, 5.581111, 7.966218], [7.59883, 5.18211, 12.900473], [7.593659, 5.181352, 15.051116], [8.285307, 7.175852, 7.001676], [8.286879, 7.170973, 16.013656], [11.736467, 5.976144, 11.506967], [3.457379, 4.389509, 10.121939], [3.452431, 4.383009, 7.969878], [11.043764, 3.991623, 12.902808], [11.044763, 3.988684, 15.0541], [11.737263, 5.977803, 7.0], [11.740104, 5.977807, 16.021933], [5.546252, 4.780944, 11.521089], [6.904681, 3.184445, 10.120845], [6.902313, 3.189423, 7.96888], [4.83265, 2.792019, 12.890278], [4.828794, 2.792049, 15.039181], [5.522978, 4.783707, 7.001391], [5.514022, 4.785103, 16.003538], [8.971994, 3.590491, 11.508687], [10.355862, 1.993216, 10.122124], [10.354703, 1.994232, 7.969462], [8.282488, 1.598218, 12.893922], [8.292318, 1.597637, 15.043838], [8.974433, 3.58892, 7.000362], [8.972259, 3.591784, 16.017252], [2.755936, 2.41504, 11.522797], [4.1353, 0.800401, 10.121644], [4.142777, 0.798742, 7.969715], [2.076357, 0.399423, 12.894987], [2.070571, 0.392612, 15.045185], [2.761046, 2.391835, 7.001444], [2.759958, 2.38276, 16.003581], [6.196188, 1.178931, 11.52198], [12.427376, 7.973115, 10.121057], [12.426598, 7.97143, 7.968424], [10.356561, 7.570489, 12.899423], [10.356574, 7.567189, 15.050246], [6.212477, 1.196161, 7.000139], [6.218092, 1.199575, 15.989029], [14.498791, 8.37091, 11.522429], [6.214414, 6.777691, 10.122302], [6.214102, 6.776981, 7.969816], [4.141302, 6.374418, 12.896547], [4.138992, 6.382779, 15.046933], [9.665495, 0.000298, 7.000748], [0.002068, 0.002897, 16.016079], [12.045997, 5.351585, 22.237512], [11.356157, 7.341844, 20.811158], [9.973666, 5.748201, 19.378182], [8.599869, 4.153131, 22.23796], [7.906103, 6.149136, 20.811559], [6.533337, 4.552081, 19.390446], [1.687014, 1.766652, 22.239594], [10.666239, 3.757031, 20.806724], [9.286773, 2.157097, 19.381012], [5.144806, 2.963399, 22.240077], [4.453904, 4.954085, 20.812844], [3.077267, 3.363669, 19.389391], [7.904682, 0.564995, 22.237952], [7.216411, 2.560058, 20.814031], [5.826537, 0.964113, 19.401695], [9.283325, 7.74133, 22.239116], [3.75953, 1.36708, 20.818098], [7.212317, 8.146701, 19.385234], [5.83486, 6.547466, 22.237546], [0.309723, 0.169032, 20.811849], [13.428485, 6.942643, 19.381175]]}}, "run_times": ["r²SCAN+rVV10 relaxation of a free sheet in VASP, on 9×9 k-points, 2 runs (3 to 7 atoms): 265 to 466 s each on 16 vCPUs (AMD EPYC, Intel Xeon).", "r²SCAN and HSE06 bands of a free sheet in VASP, on 12×12 k-points (7 atoms): 626 s on 16 vCPUs (AMD EPYC).", "r²SCAN bands of a free sheet with spin–orbit coupling in VASP, on 24×24 k-points (7 atoms): 370 s on 16 vCPUs (AMD EPYC).", "r²SCAN and HSE06 bands of a free sheet in VASP, on 18×18 k-points (3 atoms): 206 s on 16 vCPUs (Intel Xeon).", "r²SCAN bands of a free sheet with spin–orbit coupling in VASP, on 36×36 k-points (3 atoms): 525 s on 16 vCPUs (AMD EPYC).", "r²SCAN+rVV10 search for the stack's spacing in VASP, on 3×3 k-points, 2 runs (70 atoms): 1,874 to 3,319 s each on 16 vCPUs (AMD EPYC).", "r²SCAN+rVV10 relaxation of the stack in VASP, on 3×3 k-points, 3 runs (70 atoms): 2,126 to 2,734 s each on 16 vCPUs (AMD EPYC, Intel Xeon).", "r²SCAN+rVV10 energy and dipole of the stack in VASP, on 3×3 k-points (70 atoms): 1,518 s on 16 vCPUs (AMD EPYC).", "r²SCAN+rVV10 energy and dipole of the stack's lower sheet in VASP, on 3×3 k-points (49 atoms): 1,029 s on 16 vCPUs (AMD EPYC).", "r²SCAN+rVV10 energy and dipole of the stack's upper sheet in VASP, on 3×3 k-points (21 atoms): 385 s on 16 vCPUs (AMD EPYC)."]}